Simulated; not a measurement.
{"formula": "Hg3OCl2", "space_group": "P-1", "property": "Bader charges", "method": {"name": "r²SCAN+rVV10, with Bader's analysis of the density", "program": "our DFT code", "known_error": "In our tests on over 100 crystals, our DFT code's and VASP's mean charges of an element differed by 0.01 e in the median, and by about 0.3 e at most, in perchlorates, where our DFT code's match a calculation with all the electrons."}, "notes": ["Sites are numbered by element in the order of the structure's list, and are given only where an element's atoms differ by 0.05 e or more.", "A Bader charge is not an oxidation state: in a salt it's usually smaller, and in an alloy it also counts how the atoms share the space.", "Our own script averages the atoms' charges, and gives any maximum of the density on a bond between two like atoms of a non-metal or metalloid to those atoms.", "The values leave out spin–orbit coupling.", "The remaining notes are on the crystal's structure and ground state.", "The gap in r²SCAN+rVV10 is typically 20 to 30% too narrow, by our tests."], "values": {"mean_charges_e": {"Hg": 0.67, "O": -0.97, "Cl": -0.52}, "charges_of_unlike_sites_e": {"Hg1": 0.52, "Hg2": 0.59, "Hg3": 0.89, "Cl1": -0.46, "Cl2": -0.57}, "mean_basin_volumes_Å3": {"Hg": 25.7, "O": 13.3, "Cl": 28.9}}, "structure": {"cell": {"a": 5.92, "b": 6.539, "c": 8.798, "alpha": 73, "beta": 86.92, "gamma": 69.63}, "sites": [["Hg", "2i", 0.2141, 0.1089, 0.1342], ["Hg", "2i", 0.2449, 0.7172, 0.8746], ["Hg", "2i", 0.2649, 0.536, 0.3216], ["O", "2i", 0.3755, 0.3966, 0.1449], ["Cl", "2i", 0.1369, 0.7191, 0.5137], ["Cl", "2i", 0.3723, 0.1842, 0.8013]], "relaxed_in": "r²SCAN+rVV10", "starting_structure": "a calculated one from the Alexandria database"}, "ground_state": {"method": "r²SCAN+rVV10", "program": "our DFT code", "energy_above_hull_meV_per_atom": 65, "magnetic_order": "none"}, "notes_on_the_results": {"notes": ["The basins leave out 3% of the cell, where the density is under 0.001 electrons per bohr³."]}, "run_times": {"this_property": ["Our DFT code, r²SCAN+rVV10 single point with Bader charges (12 atoms, 140 k-points): 20 s on 16 vCPUs (Intel Xeon)."]}}